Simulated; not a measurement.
{"formula": "Sb4O5Br2", "space_group": "P2_1/c", "property": "lattice thermal conductivity", "of": {"temperature_K": 300}, "method": {"name": "harmonic phonons by finite displacements in r²SCAN+rVV10", "program": "Our DFT code for the forces and phonopy 4.13 for the interpolation, with our own scripts for the force constants and sums", "known_error": "In our tests of r²SCAN, 11 of 136 crystals with a measured structure had an imaginary mode, and in 7 crystals whose lowest mode was at 20i to 73i cm⁻¹, VASP's lay within 9 cm⁻¹ of it."}, "notes": ["Wavevectors q are in the reciprocal axes of the conventional cell.", "The values leave out spin–orbit coupling.", "The remaining notes are on the crystal's structure and ground state.", "The gap in r²SCAN+rVV10 is typically 20 to 30% too narrow, by our tests.", "With spin–orbit coupling a gap in r²SCAN+rVV10 is usually too narrow, so it needn't be nearer the real one than the gap without."], "structure": {"cell": {"a": 6.62, "b": 5.174, "c": 13.36, "beta": 99.18}, "sites": [["Sb", "4e", 0.1753, 0.2237, 0.5564], ["Sb", "4e", 0.1975, 0.6185, 0.8004], ["O", "2a", 0, 0, 0], ["O", "4e", 0.0679, 0.0066, 0.4183], ["O", "4e", 0.069, 0.159, 0.2093], ["Br", "4e", 0.4892, 0.2086, 0.8832]], "relaxed_in": "r²SCAN+rVV10", "starting_structure": "a measured one from the Crystallography Open Database"}, "values": {"conductivity_W_per_m_K": null}, "ground_state": {"method": "r²SCAN+rVV10", "program": "our DFT code", "energy_above_hull_meV_per_atom": 0, "magnetic_order": "none"}, "notes_on_the_results": {"notes": ["No conductivity was calculated, since the Boltzmann equation needs every phonon to be real.", "There are imaginary modes at 1 of the 8 wavevectors that were calculated. The lowest calculated mode is 17i cm⁻¹ at q = (1/2, 0, 0). It has 52% of its kinetic energy on O, 27% on Br and 21% on Sb. O moves furthest. So the crystal would probably distort at 0 K, unless zero-point motion prevents it. Heat can make such a structure stable, which harmonic phonons can't show. The interpolation between the waves goes down to 30i cm⁻¹, which may be its own error."]}, "run_times": {"this_property": ["Our DFT code, r²SCAN+rVV10 single point, 159 runs: from 10 s (22 atoms, 48 k-points) to 36 s (44 atoms, 24 k-points) on 16 vCPUs, summing to 62 min.", "Our DFT code, r²SCAN DFPT permittivity and Born charges with their ground state (22 atoms, 24 k-points, further k-points of its own for the field's response): 23 s on 16 vCPUs (AMD EPYC).", "phonopy, phonon spectrum and thermal properties from given force constants (22 atoms): 6 s on 4 vCPUs (AMD EPYC).", "phonopy, phonon density of states from given force constants (22 atoms): 3 s on 4 vCPUs (AMD EPYC).", "Together these used 17 vCPU-hours."]}}